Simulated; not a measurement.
{"material": "P4/mmm FeNi(001) on Fd-3m ZrMo₂(100)", "family": "joints between two conductors", "design": {"substrate": "ZrMo2", "film": "FeNi", "fit": 1}, "method": "One abrupt interface between two stoichiometric slabs in vacuum, at 0 K, with the film strained to the substrate. Indices are on the axes of each space group's standard setting. Each crystal was relaxed beforehand in r²SCAN+rVV10 in VASP. The learned potential PET-MAD ranked its faces and endings, and with D3 chose the arrangement, and but for magnetic metals and some other magnets set the film's thinning and inner displacements and each slab's far face, which DFT holds as they are. r²SCAN+rVV10 in our DFT code (PAW, 480 eV, dipole correction) relaxed up to 6 Å on each side of the interface, and the same atoms of each slab alone, for up to three pairs of endings. The values are those of the pair with the highest work of separation less the cost of its two cuts, which is the potential's less what the bare slabs gain in DFT.", "check_against_measurements": {"summary": "The works were compared with published values for 30 pairs. The 6 pairs of solid elements, whose values rest on estimated surface energies, were 0.27 J/m² off (root mean square), but the 24 of a metal on a carbide, nitride or boride, mostly measured as liquid drops and then raised by 28% (the median by which the solid metals' calculated surface energies exceed their liquids' measured surface tensions), were 1.3 J/m² too high on average, and their differences hardly beat predicting none (1.15 against 1.26 J/m²). The work functions of 41 faces, nearly all of elements, were 0.31 eV off, and 0.11 eV too low on average. Works between other compounds, and the distance, are unchecked. About a fifth of the library was added after this comparison: most of its magnets, ordered alloys and semimetals, every crystal of over 24 atoms, and those with Pr, Nd or a noble gas.", "properties": {"work of separation": {"bar": "missed, with an error in a change of 1.18 J/m², against a bar of 0.45 and 1.44 for predicting no change", "least_change_taken_as_resolved": "1.45 J/m²"}, "contact potential": {"bar": "missed, with an error in a change of 0.41 eV, against a bar of 0.30 and 0.82 for predicting no change", "least_change_taken_as_resolved": "0.45 eV"}}}, "warnings": ["r²SCAN often makes a magnetic metal's moments too large, as it may FeNi's.", "Nothing tests how far the two crystals would react in time, or whether this interface could be grown. Other faces, endings or oxygen contents can give very different values."], "substrate": {"formula": "ZrMo2", "space_group": "Fd-3m", "lattice_lengths_A": [7.587, 7.587, 7.587], "face": "(100)", "cells_in_the_ending": 1, "outer_planes_before_relaxing": "Zr, Mo₂ at 0.9 Å, Zr at 1.9 Å, Mo₂ at 2.8 Å", "on_the_relaxed_bare_face": "each element's outermost atom lies at a depth of 0.0 Å for Zr and 0.8 Å for Mo", "bare_work_function_eV": 3.52}, "film": {"formula": "FeNi", "space_group": "P4/mmm", "lattice_lengths_A": [2.498, 2.498, 3.536], "face": "(001)", "cells_in_the_ending": 1, "outer_planes_before_relaxing": "Ni, Fe at 1.8 Å", "on_the_relaxed_bare_face": "each element's outermost atom lies at a depth of 0.0 Å for Ni and 1.8 Å for Fe", "note": "The lattice lengths are the unstrained crystal's, and the bare levels the strained film's.", "bare_work_function_eV": 4.6}, "fit": "5 cells of FeNi(001) on 1 of ZrMo₂(100), with [2-10] along [011], in 28.8 Å² and 61 atoms; the film is strained by −4.0% and −4.0% in the plane and +4.3% along its normal", "values": {"work_of_separation_J_per_m2": 4.45, "shortest_distance_across_A": 2.46, "contact_potential_eV": 1.08}, "standard_errors": {"work_of_separation_J_per_m2": 0.03, "contact_potential_eV": 0.1, "shortest_distance_across_A": 0.01}, "definitions": {"work_of_separation_J_per_m2": "The energy to part the interface into two relaxed slabs, with the film still strained.", "shortest_distance_across_A": "The shortest distance between an atom of the substrate and one of the film.", "contact_potential_eV": "The film's work function less the substrate's, on the bare faces that join.", "standard_errors": "Rough allowances for tied endings, a field in a slab, charge in r²SCAN's bands or a semimetal's gap on the k-mesh. They aren't statistical, and leave out the method's own error."}, "search": ["the learned potential PET-MAD, with D3's dispersion, relaxed 32 placings of 4 pairs of endings, and has a work of separation of 4.78 J/m² for this one", "ZrMo₂ ends, before relaxing and in one cell of its face, in Zr, Mo₂ at 0.9 Å, Zr at 1.9 Å, Mo₂ at 2.8 Å", "FeNi ends, before relaxing and in one cell of its face, in Ni, Fe at 1.8 Å", "the potential has no spin, and was given Cr in place of Fe", "in the search, magnetic FeNi kept its bulk's structure throughout"], "other_endings": ["in the same DFT with ZrMo₂ ending in Mo₂, Zr at 0.9 Å, Mo₂ at 1.9 Å, Zr at 2.8 Å and FeNi ending in Fe, Ni at 1.8 Å, which ranks 0.07 J/m² behind: contact potential +1.27 eV and work of separation 4.38 J/m², with a bare work function of 3.76 eV for ZrMo₂, a bare work function of 5.03 eV for FeNi and Fe–Mo nearest across (its joined cell's furthest atom, of Fe, moved 0.21 Å)", "in the same DFT with FeNi ending in Fe, Ni at 1.8 Å, which ranks 0.36 J/m² behind: contact potential +1.50 eV and work of separation 4.11 J/m², with a bare work function of 5.03 eV for FeNi and Fe–Zr nearest across (its joined cell's furthest atom, of Zr, moved 0.50 Å)", "another pair of endings ties with the first, in this ranking or in the potential's alone, so its values could have come first"], "bonding": "shortest distance across 2.46 Å (Ni–Zr, the film's atom first); contacts within 1.17 times their covalent radii and 0.7 Å of both atoms' shortest: Ni–Zr 13.9 per nm² at 2.46–2.50 Å, Ni–Mo 27.8 per nm² at 2.56–3.11 Å", "magnetism": ["bulk FeNi is ferromagnetic, with 2.9 µB on Fe and 0.7 µB on Ni and 3.5 µB for each formula unit, which came lowest from 10 collinear starts in VASP's r²SCAN before it was relaxed, by 135 meV for each magnetic atom; longer and non-collinear orders weren't tried, and the real crystal's may differ", "in our DFT code's spheres, which differ from VASP's, its magnetic atoms nearest the interface have 0.4 to 0.5 µB on Ni, against 0.8 µB on Ni at the bare face; inside the slab they have 0.7 µB on Ni and 2.8 µB on Fe", "with spins started as in the bulk, the joined cell has 67.4 µB, and its parts 69.2"], "moments_of_the_structures_atoms_bohr_magnetons": [0.17, 0.16, -0.01, -0.02, -0.02, -0.01, 0.0, 0.0, 0.0, 0.01, 0.01, -0.0, -0.0, -0.0, 0.0, -0.03, -0.03, -0.01, -0.05, -0.05, -0.1, 2.99, 0.73, 2.84, 0.7, 2.83, 0.73, 2.86, 0.48, 2.99, 0.73, 2.85, 0.7, 2.85, 0.73, 2.84, 0.43, 2.99, 0.73, 2.85, 0.7, 2.85, 0.73, 2.84, 0.44, 2.99, 0.73, 2.85, 0.7, 2.85, 0.73, 2.84, 0.47, 2.99, 0.73, 2.85, 0.7, 2.85, 0.72, 2.84, 0.44], "structure": {"cell_A": [[5.365, 0.0, 0.0], [0.0, 5.365, 0.0], [0.0, 0.0, 40.32]], "symbols": "Mo Mo Zr Mo Mo Zr Mo Mo Zr Mo Mo Zr Mo Mo Zr Mo Mo Zr Mo Mo Zr Fe Ni Fe Ni Fe Ni Fe Ni Fe Ni Fe Ni Fe Ni Fe Ni Fe Ni Fe Ni Fe Ni Fe Ni Fe Ni Fe Ni Fe Ni Fe Ni Fe Ni Fe Ni Fe Ni Fe Ni", "substrate_atoms": 21, "positions_from_the_learned_potential_A": [[2.68, 1.16, 6.98], [2.69, 4.18, 6.99], [0.01, 0.0, 7.8], [1.35, 2.69, 8.68], [4.03, 2.68, 8.68], [2.69, 0.0, 9.68], [0.0, 4.02, 10.57], [0.0, 1.34, 10.56], [2.68, 2.68, 11.52], [4.02, -0.0, 12.47], [1.34, -0.0, 12.47], [0.0, 2.68, 13.42], [2.68, 1.33, 14.35], [2.68, 4.03, 14.36], [5.36, 0.0, 15.32], [1.3, 2.7, 16.18], [4.06, 2.68, 16.19], [2.67, 0.01, 17.18], [5.32, 4.11, 18.23], [0.02, 1.28, 18.22], [2.67, 2.7, 18.61], [2.68, 2.7, 33.34], [3.22, 4.31, 31.49], [2.68, 2.7, 29.65], [3.22, 4.31, 27.8], [2.68, 2.7, 25.96], [3.22, 4.31, 24.11], [2.68, 2.7, 22.27], [3.22, 4.31, 20.42], [3.75, 0.56, 33.34], [4.29, 2.16, 31.49], [3.75, 0.56, 29.65], [4.29, 2.16, 27.8], [3.75, 0.56, 25.96], [4.29, 2.16, 24.11], [3.75, 0.56, 22.27], [4.29, 2.16, 20.42], [0.53, 1.63, 33.34], [1.07, 3.24, 31.49], [0.53, 1.63, 29.65], [1.07, 3.24, 27.8], [0.53, 1.63, 25.96], [1.07, 3.24, 24.11], [0.53, 1.63, 22.27], [1.07, 3.24, 20.42], [1.61, 4.85, 33.34], [2.14, 1.09, 31.49], [1.61, 4.85, 29.65], [2.14, 1.09, 27.8], [1.61, 4.85, 25.96], [2.14, 1.09, 24.11], [1.61, 4.85, 22.27], [2.14, 1.09, 20.42], [4.82, 3.77, 33.34], [5.36, 0.02, 31.49], [4.82, 3.77, 29.65], [5.36, 0.02, 27.8], [4.82, 3.77, 25.96], [5.36, 0.02, 24.11], [4.82, 3.77, 22.27], [5.36, 0.02, 20.42]], "relaxed_positions_A": [[2.68, 1.16, 6.98], [2.69, 4.18, 6.99], [0.01, 0.0, 7.8], [1.35, 2.69, 8.68], [4.03, 2.68, 8.68], [2.69, 0.0, 9.68], [0.0, 4.02, 10.57], [0.0, 1.34, 10.56], [2.68, 2.68, 11.52], [4.02, 0.0, 12.47], [1.34, 0.0, 12.47], [0.0, 2.68, 13.42], [2.68, 1.34, 14.35], [2.68, 4.03, 14.35], [5.36, 0.0, 15.33], [1.31, 2.69, 16.2], [4.05, 2.68, 16.2], [2.68, 0.01, 17.17], [5.31, 4.07, 18.26], [0.03, 1.31, 18.26], [2.67, 2.69, 18.69], [2.68, 2.7, 33.32], [3.22, 4.31, 31.48], [2.68, 2.7, 29.64], [3.22, 4.31, 27.79], [2.68, 2.7, 25.95], [3.21, 4.31, 24.11], [2.68, 2.7, 22.21], [3.27, 4.4, 20.37], [3.75, 0.55, 33.32], [4.29, 2.16, 31.48], [3.75, 0.55, 29.64], [4.29, 2.16, 27.79], [3.75, 0.55, 25.95], [4.28, 2.16, 24.11], [3.75, 0.57, 22.28], [4.35, 2.14, 20.47], [0.53, 1.63, 33.32], [1.07, 3.24, 31.48], [0.53, 1.63, 29.64], [1.07, 3.24, 27.79], [0.53, 1.63, 25.95], [1.07, 3.24, 24.11], [0.55, 1.62, 22.31], [1.01, 3.26, 20.47], [1.61, 4.85, 33.32], [2.14, 1.09, 31.48], [1.61, 4.85, 29.64], [2.14, 1.09, 27.79], [1.61, 4.85, 25.95], [2.15, 1.09, 24.11], [1.61, 4.83, 22.29], [2.09, 1.0, 20.38], [4.82, 3.77, 33.32], [5.36, 0.02, 31.48], [4.82, 3.77, 29.64], [5.36, 0.02, 27.79], [4.82, 3.77, 25.95], [5.36, 0.02, 24.11], [4.81, 3.78, 22.31], [5.36, 0.02, 20.46]], "largest_force_eV_per_A": 0.059}, "run_times": ["structure search with the learned potential PET-MAD and D3 (61 atoms): 114 s on 16 vCPUs (AMD EPYC).", "r²SCAN+rVV10 relaxation of a slab in our DFT code, 8 runs (21 to 61 atoms): 69 to 4,322 s each on 16 vCPUs (Intel Xeon).", "r²SCAN+rVV10 single point of a slab in our DFT code, 7 runs (21 to 61 atoms): 31 to 837 s each on 16 vCPUs (Intel Xeon)."]}